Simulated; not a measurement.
{"formula": "ScSBr", "space_group": "Pmmn", "property": "relaxed structure and formation energy", "method": {"name": "r²SCAN+rVV10", "program": "dft", "known_error": "On layered crystals in our tests, it missed measured formation enthalpies by 0.08 eV per atom and volumes by 1.9% on average. Its competing phases and elements may have used any of our builds. Put on one zero, their energies agreed within 0.13 meV per atom in nine of ten, but about one magnetic run in fifty ended in another state."}, "notes": ["The hull is built from a list of measured and predicted phases of these elements, in the same method. Most of those were relaxed by a learned potential and then loosely by DFT, which in a few left the potential's cell as it was.", "In our tests the cohesive energies of 22 transition metals missed by 0.4 eV per atom on average, and a compound carries its elements' errors in proportion.", "Our list of phases has no other structure of this formula, so none was compared.", "The gap in r²SCAN+rVV10 is typically 20 to 30% too narrow, by our tests."], "values": {"formation_energy_eV_per_atom": -2.107, "energy_above_hull_meV_per_atom": 0, "cohesive_energy_eV_per_atom": 5.03, "band_gap_eV": 2.37, "gap_is_direct": true, "least_direct_gap_eV": 2.37, "density_g_per_cm3": 3.43, "volume_Å3_per_atom": 25.31, "magnetic_order": "none", "dimensions_of_bonding": 2, "is_polar": false, "nearest_neighbours_Å": {"Sc–S": 2.56, "Sc–Br": 2.65}, "neighbours": {"Sc": "4 S (2 at 2.56 and 2 at 2.57 Å) and 2 Br at 2.65 Å [ScS₄Br₂ octahedron, angles 86 to 94°]", "S": "4 Sc (2 at 2.56 and 2 at 2.57 Å)", "Br": "2 Sc at 2.65 Å (90° apart)"}, "shortest_distances_of_other_pairs_Å": {"Sc–Sc": 3.75}, "lowest_mixture_of_other_formulas": [{"formula": "Sc2S3", "space_group": "Fddd", "share_of_atoms": 0.556, "formation_energy_eV_per_atom": -2.215, "structure_is_from": "the Materials Project"}, {"formula": "ScBr3", "space_group": "R-3", "share_of_atoms": 0.444, "formation_energy_eV_per_atom": -1.954, "structure_is_by_analogy": true}], "energy_above_that_mixture_meV_per_atom": -9}, "structure": {"origin_choice": 2, "cell": {"a": 3.755, "b": 5.094, "c": 7.941}, "sites": [["Sc", "2a", 0.25, 0.25, 0.1286], ["S", "2b", 0.25, 0.75, 0.093], ["Br", "2b", 0.25, 0.75, 0.6358]], "relaxed_in": "r²SCAN+rVV10", "before_relaxation": {"source": "a calculated one, made by putting other elements into a structure from the Materials Project or the Crystallography Open Database and relaxing it with the learned potential PET-OMat", "space_group": "Pmmn", "origin_choice": 2, "cell": {"a": 3.789, "b": 5.125, "c": 9.021}, "sites": [["Sc", "2a", 0.25, 0.25, 0.1145], ["S", "2b", 0.25, 0.75, 0.0802], ["Br", "2b", 0.25, 0.75, 0.6758]]}}, "notes_on_the_results": {"notes": ["DFT reaches this structure both by itself and after a learned potential has taken the relaxation's first steps. No distortion of lower symmetry was looked for, except any that an order of spins or orbitals brings, so the crystal may be unstable against one.", "Through its 4 S and 2 Br, Sc shares edges with 6 Sc, and corners with 2 Sc (Sc–S–Sc 167°).", "The strongest bonds, judged by their lengths, form layers, and the shortest contact between those is Br–Br at 3.83 Å.", "The formation energy is relative to hcp Sc (ferromagnetic in r²SCAN+rVV10, unlike the real metal; the moments lower that metal by about 40 meV per Sc atom), orthorhombic S₈ and solid Br₂.", "The relaxed crystal is itself among the listed phases, one built by analogy with a form of LuSBr.", "No moments survive from a start with parallel spins.", "The band gap is direct, at Γ. The conduction bands are as low at a point near k = (0.45, 0.06, 0), to within 0.01 eV. Here k is in the reciprocal axes of the conventional cell."]}, "run_times": {"relaxation_and_ground_state": ["r²SCAN+rVV10 single point, 2 runs (6 atoms, 60 k-points, spin-polarised): 9 s each on 4 vCPUs (AMD EPYC).", "r²SCAN+rVV10 relaxation, 3 runs (6 atoms): from 9 s (36 k-points, 6 steps) to 13 s (60 k-points, 8 steps) on 4 vCPUs (AMD EPYC), summing to 31 s.", "r²SCAN+rVV10 relaxation (6 atoms, 240 k-points, 2 steps): 6 s on 16 vCPUs (AMD EPYC).", "r²SCAN+rVV10 single point with band energies, 4 runs (6 atoms, 60 k-points): from 3 s (bands at 10 k-points) to 7 s (bands at 90 k-points) on 4 vCPUs (AMD EPYC), summing to 21 s.", "Together these used 6.3 vCPU-minutes."]}}